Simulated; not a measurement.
{"series": "W(110) | 4 atomic planes of Ti(0001) | another conductor", "what_changes": "that conductor, and with it the match of the lattices", "about": "These values are gathered from the members' own records, and the series may have further members that aren't given here. A pair of members is compared in the methods that have both. The methods disagree on it if two put it in opposite orders, each by more than any stated margin, and it's otherwise too close to tell if one is within that margin. Signs are counted likewise. A percentage is null where the mean size is within the margin. Agreement between methods doesn't show that they're right.", "quantities": [{"quantity": "the specific resistance at 300 K, in fΩ m²", "methods_and_checks": ["Landauer transmission at zero bias between perfect leads, by plane-wave DFT, with every method on one structure. The value is 1/G − (1/G₁ + 1/G₂)/2, where G₁ and G₂ are the ballistic conductances of the two leads alone. This method missed its lab check. On sharp joins of 27 pairs of elemental metals, the main method differed from the resistances measured in cold, mostly sputtered multilayers by a factor of 1.8 on average, with 16 too high, and several off by over threefold. A magnet counted by a quarter of the sum of its two spins' resistances. Without the 4 pairs that mix most in those samples the mean factor was 1.6. Where two pairs' measurements differ by over 75%, it ordered them rightly 83% of the time. Through a layer of h-BN it was many orders of magnitude under the one measurement, whose transferred sheet may not have been in clean contact. We found no usable measurement for a conducting liner, a residue or a compound's join."], "members": [{"member": "Cu(111)", "note": "10:9:12 cells of W:Ti:Cu, with their closest rows 0° and 29° apart and strains of up to 2.2%. Other forms, in r²SCAN: 6.24 (0.01 J/m² higher).", "r²SCAN": 6.0, "PBEsol": 5.21, "LAK": 7.07, "PBEsol+SOC": 5.63}, {"member": "Mo(110)", "note": "15:14:15 cells of Mo:Ti:W, with their closest rows 0° apart and strains of up to 1.2%.", "r²SCAN": 3.47, "PBEsol": 2.87, "LAK": 4.26, "PBEsol+SOC": 3.17}, {"member": "NiSi(010)", "note": "3:12:13 cells of NiSi:Ti:W, with their closest rows 13° and 0° apart and strains of up to 2.9%. The given form has 4 atoms added to the lower NiSi's perfect face. That takes diffusion, so a real interface needn't reach it. r²SCAN's resistance is with spin, and with moments of up to 0.3 μB at or near the film. Without spin the same structure has 6.48 fΩ m² (2% more). PBEsol and LDA lost those moments, which may be an artefact of r²SCAN, so the value without spin is the one to compare across methods. In PBEsol and LDA: some or all of the moments that the run started with faded. The largest moment between the leads is 0.3 μB in r²SCAN, 0.0 μB in PBEsol and 0.0 μB in LDA.", "r²SCAN": 6.38, "PBEsol": 5.34, "LDA": 5.04}, {"member": "Ru(0001)", "note": "10:9:12 cells of W:Ti:Ru, with their closest rows 0° and 29° apart and strains of up to 3.8%. Other forms, in r²SCAN: 3.85 (0.01 J/m² higher, and with moments of up to 0.6 μB).", "r²SCAN": 3.24, "PBEsol": 3.04, "LAK": 3.8, "PBEsol+SOC": 3.27}, {"member": "W(110)", "note": "15:14:15 cells of W:Ti:W, with their closest rows 0° apart and strains of up to 1.3%.", "r²SCAN": 3.5, "PBEsol": 2.99, "LAK": 4.2, "PBEsol+SOC": 3.65}], "agreement": {"margin": 0.02, "all methods": {"on_each_member's_sign": {"agree": 5, "disagree": 0}, "on_each_pair's_order": {"agree": 7, "disagree": 3}}, "PBEsol against r²SCAN": {"on_each_member's_sign": {"agree": 5, "disagree": 0}, "on_each_pair's_order": {"agree": 8, "disagree": 2}, "mean_difference": -0.628, "mean_absolute_difference_as_percent_of_the_mean_size": 13.9, "mean_absolute_difference_in_changes_between_members_as_percent_of_their_mean_size": 22.2}, "LAK against r²SCAN": {"on_each_member's_sign": {"agree": 4, "disagree": 0}, "on_each_pair's_order": {"agree": 5, "disagree": 1}, "mean_difference": 0.78, "mean_absolute_difference_as_percent_of_the_mean_size": 19.2, "mean_absolute_difference_in_changes_between_members_as_percent_of_their_mean_size": 19.5}, "PBEsol+SOC against r²SCAN": {"on_each_member's_sign": {"agree": 4, "disagree": 0}, "on_each_pair's_order": {"agree": 5, "disagree": 1}, "mean_difference": -0.123, "mean_absolute_difference_as_percent_of_the_mean_size": 5.2, "mean_absolute_difference_in_changes_between_members_as_percent_of_their_mean_size": 22.7}}}, {"quantity": "the work of adhesion (the least, where several interfaces were parted), in J/m²", "methods_and_checks": ["Plane-wave DFT, at 0 K, with the other methods as single points. Works of adhesion missed our lab check, on 12 similar pairs, nearly all with Cu. Clean cells at 0 K differed from the measurements, most of which were made hot, by 99% of their size on average (10 too high)."], "members": [{"member": "Cu(111)", "note": "10:9:12 cells of W:Ti:Cu, with their closest rows 0° and 29° apart and strains of up to 2.2%.", "r²SCAN": 3.3, "PBEsol": 3.59, "RPBE": 2.7}, {"member": "Mo(110)", "note": "15:14:15 cells of Mo:Ti:W, with their closest rows 0° apart and strains of up to 1.2%.", "r²SCAN": 4.77, "PBEsol": 5.12, "RPBE": 4.25}, {"member": "NiSi(010)", "note": "3:12:13 cells of NiSi:Ti:W, with their closest rows 13° and 0° apart and strains of up to 2.9%. The given form has 4 atoms added to the lower NiSi's perfect face. That takes diffusion, so a real interface needn't reach it. ", "r²SCAN": 4.16, "PBEsol": 4.46, "RPBE": 3.59}, {"member": "Ru(0001)", "note": "10:9:12 cells of W:Ti:Ru, with their closest rows 0° and 29° apart and strains of up to 3.8%.", "r²SCAN": 4.91, "PBEsol": 5.19, "RPBE": 4.26}, {"member": "W(110)", "note": "15:14:15 cells of W:Ti:W, with their closest rows 0° apart and strains of up to 1.3%.", "r²SCAN": 5.08, "PBEsol": 5.38, "RPBE": 4.53}], "agreement": {"margin": 0.05, "all methods": {"on_each_member's_sign": {"agree": 5, "disagree": 0}, "on_each_pair's_order": {"agree": 9, "disagree": 0, "too_close_to_tell": 1}}, "PBEsol against r²SCAN": {"on_each_member's_sign": {"agree": 5, "disagree": 0}, "on_each_pair's_order": {"agree": 10, "disagree": 0}, "mean_difference": 0.304, "mean_absolute_difference_as_percent_of_the_mean_size": 6.8, "mean_absolute_difference_in_changes_between_members_as_percent_of_their_mean_size": 3.5}, "RPBE against r²SCAN": {"on_each_member's_sign": {"agree": 5, "disagree": 0}, "on_each_pair's_order": {"agree": 9, "disagree": 0, "too_close_to_tell": 1}, "mean_difference": -0.578, "mean_absolute_difference_as_percent_of_the_mean_size": 13.0, "mean_absolute_difference_in_changes_between_members_as_percent_of_their_mean_size": 7.2}}}]}